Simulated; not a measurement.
{"formula": "FeSb2O6", "space_group": "P4_2/mnm", "property": "phonon spectrum", "method": {"name": "harmonic phonons by finite displacements in r²SCAN+U", "program": "The DFT code for the forces and phonopy 4.13 for the interpolation, with our own scripts for the force constants and sums", "known_error": "In our tests on crystals that r²SCAN makes magnetic metals, the highest optical frequency at Γ, without any longitudinal shift, was typically 4% from the measured one and at worst 19% (12 crystals), but it gave a stable ferromagnet (hcp Co) a large imaginary mode in two programs."}, "notes": ["The force constants are from frozen waves at 9 distinct wavevectors, on a superlattice that is at least 13 Å across.", "The k-mesh stands for a supercell 38 Å across, and not the 48 or more that we aim at in a metal, to keep within our limits on one calculation's memory and time.", "Its magnetic state has less symmetry than its space group, as has any distortion that comes with it, which can split modes, and where it makes two kinds of one named point, the softer is listed.", "The electrons are smeared by 0.15 eV, which weakens any anomaly that comes from the Fermi surface.", "The sums over the modes are given whether or not the crystal survives to each temperature, and leave out anharmonicity, thermal expansion, the electrons' part and the spins' part.", "The k-points can move a metal's low modes far: in our tests a denser mesh raised one by half in one metal, and made a large imaginary one real in another.", "An instability that the Fermi surface causes between the calculated wavevectors could be missed, as could a weak one to a uniform strain.", "The Debye temperature is that of a Debye spectrum with the same mean frequency, and can lie far from the usual one, which rests on the sound waves.", "The dispersion's lines are in the reciprocal axes of the conventional cell, and run from Γ up to the wave that doubles the primitive cell. A point with * is interpolated, which is least sure for the lowest branches, and can make a real mode imaginary. The moments make some equivalent directions unlike. Each line is only one of those, and its indices don't say which.", "The values leave out spin–orbit coupling.", "The remaining notes are on the crystal's structure and ground state.", "r²SCAN+U can choose the wrong magnetic order, or give one to a crystal that really has none."], "caution": "Some of these results are doubtful; see the notes after them.", "values": {"has_imaginary_modes": false, "highest_frequency_cm-1": 777, "optical_frequencies_at_gamma_cm-1": [109, 109, 116, 144, 144, 168, 178, 216, 216, 233, 233, 245, 245, 265, 265, 272, 274, 274, 280, 280, 285, 302, 309, 313, 313, 383, 398, 446, 452, 452, 477, 477, 491, 493, 531, 531, 555, 557, 557, 585, 629, 634, 637, 637, 648, 648, 660, 699, 709, 764, 776], "frequencies_at_zone_boundary_cm-1": {"Z": [64, 64, 69, 69, 136, 136, 143, 143, 163, 163, 196, 196, 224, 224, 247, 247, 263, 263, 276, 276, 278, 278, 283, 283, 306, 306, 318, 318, 391, 391, 462, 462, 468, 468, 490, 490, 533, 533, 542, 542, 556, 556, 624, 624, 636, 636, 647, 647, 649, 649, 703, 703, 773, 773], "M": [94, 94, 127, 127, 131, 131, 131, 131, 185, 185, 219, 219, 234, 234, 242, 242, 273, 273, 280, 280, 283, 283, 283, 283, 285, 285, 341, 341, 383, 383, 459, 459, 469, 469, 475, 475, 490, 490, 541, 541, 547, 547, 570, 570, 634, 634, 648, 648, 707, 707, 743, 743, 752, 752], "A": [104, 104, 110, 110, 133, 133, 173, 173, 190, 190, 213, 213, 225, 225, 232, 232, 242, 242, 273, 273, 275, 275, 280, 280, 322, 322, 354, 354, 370, 370, 466, 466, 473, 473, 477, 477, 480, 480, 543, 543, 546, 546, 569, 569, 632, 632, 649, 649, 707, 707, 742, 742, 752, 752], "X": [116, 116, 150, 150, 154, 154, 168, 168, 171, 171, 182, 182, 210, 210, 239, 239, 240, 240, 267, 267, 288, 288, 300, 300, 309, 309, 342, 342, 374, 375, 440, 440, 471, 471, 483, 483, 487, 488, 524, 524, 550, 550, 590, 596, 637, 638, 651, 651, 706, 706, 744, 744, 761, 763], "R": [124, 124, 150, 150, 158, 158, 159, 159, 177, 177, 190, 190, 218, 218, 235, 235, 246, 246, 256, 256, 264, 264, 282, 282, 330, 330, 354, 354, 364, 364, 456, 456, 461, 461, 481, 481, 492, 492, 535, 535, 538, 538, 592, 592, 641, 641, 648, 648, 707, 707, 746, 746, 759, 759]}, "dispersion_cm-1": {"(ζ, 0, 0)": {"ζ = 0": [0, 0, 0, 109, 109, 116, 144, 144, 168, 178, 216, 216, 233, 233, 245, 245, 265, 265, 272, 274, 274, 280, 280, 285, 302, 309, 313, 313, 383, 398, 446, 452, 452, 477, 477, 491, 493, 531, 531, 555, 557, 557, 585, 629, 634, 637, 637, 648, 648, 660, 699, 709, 764, 776], "ζ = 1/4*": [75, 97, 112, 120, 133, 139, 140, 156, 160, 180, 198, 201, 213, 237, 241, 256, 259, 259, 262, 280, 281, 286, 297, 302, 303, 305, 312, 339, 372, 392, 437, 447, 470, 472, 474, 485, 489, 511, 526, 534, 561, 573, 575, 590, 623, 644, 651, 655, 699, 701, 705, 713, 760, 774], "ζ = 1/2": [116, 116, 150, 150, 154, 154, 168, 168, 171, 171, 182, 182, 210, 210, 239, 239, 240, 240, 267, 267, 288, 288, 300, 300, 309, 309, 342, 342, 375, 375, 440, 440, 471, 471, 483, 483, 487, 487, 524, 524, 550, 550, 594, 594, 638, 638, 651, 651, 706, 706, 744, 744, 763, 763]}, "(ζ, ζ, 0)": {"ζ = 0": [0, 0, 0, 109, 109, 116, 144, 144, 168, 178, 216, 216, 233, 233, 245, 245, 265, 265, 272, 274, 274, 280, 280, 285, 302, 309, 313, 313, 383, 398, 446, 452, 452, 477, 477, 491, 493, 531, 531, 555, 557, 557, 585, 629, 634, 637, 637, 648, 648, 660, 699, 709, 764, 776], "ζ = 1/4*": [67, 99, 118, 132, 143, 155, 158, 163, 178, 180, 184, 188, 214, 217, 242, 251, 263, 268, 273, 277, 279, 285, 287, 291, 303, 310, 320, 362, 364, 389, 435, 456, 465, 467, 475, 485, 487, 511, 518, 538, 544, 563, 578, 597, 635, 636, 648, 650, 700, 710, 718, 740, 757, 769], "ζ = 1/2": [94, 94, 127, 127, 131, 131, 131, 131, 185, 185, 219, 219, 234, 234, 242, 242, 273, 273, 280, 280, 283, 283, 283, 283, 285, 285, 341, 341, 383, 383, 459, 459, 469, 469, 475, 475, 490, 490, 541, 541, 547, 547, 570, 570, 634, 634, 648, 648, 707, 707, 743, 743, 752, 752]}, "(0, 0, ζ)": {"ζ = 0": [0, 0, 0, 109, 109, 116, 144, 144, 168, 178, 216, 216, 233, 233, 245, 245, 265, 265, 272, 274, 274, 280, 280, 285, 302, 309, 313, 313, 383, 398, 446, 452, 452, 477, 477, 491, 493, 531, 531, 555, 557, 557, 585, 629, 634, 637, 637, 648, 648, 660, 699, 709, 764, 776], "ζ = 1/4*": [34, 34, 68, 94, 94, 124, 154, 154, 166, 176, 205, 205, 215, 241, 241, 257, 259, 264, 264, 275, 275, 281, 281, 295, 296, 310, 310, 322, 386, 396, 456, 456, 474, 474, 488, 491, 495, 532, 532, 553, 556, 556, 596, 632, 635, 636, 636, 649, 649, 660, 701, 707, 766, 777], "ζ = 1/2": [64, 64, 69, 69, 136, 136, 143, 143, 163, 163, 196, 196, 224, 224, 247, 247, 263, 263, 276, 276, 278, 278, 283, 283, 306, 306, 318, 318, 391, 391, 462, 462, 468, 468, 490, 490, 533, 533, 542, 542, 556, 556, 624, 624, 636, 636, 647, 647, 649, 649, 703, 703, 773, 773]}}, "density_of_states": {"bin_width_cm-1": 40, "percent_of_modes": [0, 1, 4, 8, 8, 5, 13, 8, 4, 4, 0, 9, 6, 6, 5, 3, 5, 5, 4, 2]}, "mean_frequency_cm-1": 390, "mean_frequency_by_element_cm-1": {"Fe": 225, "Sb": 238, "O": 468}, "debye_temperature_of_the_mean_frequency_K": 748, "widest_gap_cm-1": 36, "branch_groups": [{"branches": 30, "range_cm-1": [0, 398], "kinetic_energy_percent": {"O": 44, "Sb": 36, "Fe": 19}}, {"branches": 24, "range_cm-1": [434, 777], "kinetic_energy_percent": {"O": 94}}], "zero_point_energy_meV_per_atom": 72.5, "vibrational_free_energy_meV_per_atom": {"50 K": 72, "100 K": 71, "200 K": 64, "298 K": 50, "600 K": -27, "1000 K": -185}, "vibrational_entropy_J_per_K_mol_atoms": {"50 K": 0.6, "100 K": 3.3, "200 K": 10.4, "298 K": 16.9, "600 K": 31.5, "1000 K": 43.6}, "isochoric_heat_capacity_J_per_K_mol_atoms": {"50 K": 1.8, "100 K": 6.6, "200 K": 14.1, "298 K": 18.3, "600 K": 22.9, "1000 K": 24.1}, "isochoric_specific_heat_at_298_K_J_per_g_K": 0.417, "mean_on_site_force_constant_N_per_m": {"Fe": 190, "Sb": 537, "O": 238}, "rms_displacement_along_one_axis_at_298_K_Å": {"Fe": 0.064, "Sb": 0.05, "O": 0.073}, "rms_displacement_along_one_axis_at_0_K_Å": {"Fe": 0.039, "Sb": 0.028, "O": 0.053}, "rms_displacement_by_axis_at_298_K_Å": {"Fe": {"c": 0.056, "perpendicular to c": 0.069}, "Sb": {"c": 0.046, "perpendicular to c": 0.052}, "O": {"c": 0.063, "perpendicular to c": 0.078}}}, "structure": {"cell": {"a": 4.688, "c": 9.388}, "sites": [["Fe", "2a", 0, 0, 0], ["Sb", "4e", 0, 0, 0.3322], ["O", "4f", 0.3119, 0.3119, 0], ["O", "8j", 0.2999, 0.2999, 0.3254]], "relaxed_in": "r²SCAN+U (U = 2.5 eV on Fe)", "starting_structure": "a calculated one from the Materials Project"}, "ground_state": {"method": "r²SCAN+U", "program": "dft", "energy_above_hull_meV_per_atom": 0, "magnetic_order": "antiferromagnetic", "kind_of_order_is_decided_in_this_method": false}, "notes_on_the_results": {"notes": ["The zone's boundary is listed only where a wave doubles the cell. The softest mode there has 65% of its kinetic energy on Sb, 22% on O and 13% on Fe, and moves the atoms mostly perpendicular to c.", "It's calculated as a metal, without LO–TO splitting, so if the real crystal has a gap, the top of each band of modes may be too low.", "The forces are those of its calculated antiferromagnetic order at 0 K.", "The remaining notes are on the crystal's structure and ground state.", "The magnetic order is undecided, since the lowest states are too close to rank with confidence.", "The crystal comes out as a metal with its U, which suits insulators: a U favours moments, and an order of charges or orbitals that would open a gap can be missed."]}, "run_times": {"this_property": ["r²SCAN+U single point, 186 runs (spin-polarised): from 49 s (36 atoms, 96 k-points) to 6.5 min (144 atoms, 24 k-points) on 16 vCPUs, summing to 8.5 h.", "phonopy, phonon spectrum and thermal properties from given force constants (18 atoms): 2 s on 4 vCPUs (AMD EPYC).", "phonopy, phonon density of states from given force constants (18 atoms): 2 s on 4 vCPUs (AMD EPYC).", "phonopy, phonon dispersion from given force constants (18 atoms): 2 s on 4 vCPUs (AMD EPYC).", "Together these used 137 vCPU-hours."]}}